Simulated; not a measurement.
{"formula": "CrMnIr4Ga2", "space_group": "P4/mmm", "property": "Bader charges", "method": {"name": "r²SCAN, with Bader's analysis of the density", "program": "our DFT code", "known_error": "In our tests on over 100 crystals, our DFT code's and VASP's mean charges of an element differed by 0.01 e in the median, and by about 0.3 e at most, in perchlorates, where our DFT code's match a calculation with all the electrons."}, "notes": ["Sites are numbered by element in the order of the structure's list, and are given only where an element's atoms differ by 0.05 e or more.", "A Bader charge is not an oxidation state: in a salt it's usually smaller, and in an alloy it also counts how the atoms share the space.", "Our own script averages the atoms' charges, and gives any maximum of the density on a bond between two like atoms of a non-metal or metalloid to those atoms.", "Electrons between the atoms, as in an electride, count as an atom's unless the density has a maximum there.", "The values leave out spin–orbit coupling.", "The remaining notes are on the crystal's structure and ground state.", "r²SCAN can give a metal moments that are too large, or that the real one lacks, and can choose the wrong order."], "caution": "The crystal's structure or ground state is in some doubt; see the notes after the results.", "structure": {"cell": {"a": 4.266, "c": 6.074}, "sites": [["Cr", "1a", 0, 0, 0], ["Mn", "1d", 0.5, 0.5, 0.5], ["Ir", "4i", 0, 0.5, 0.2458], ["Ga", "1b", 0, 0, 0.5], ["Ga", "1c", 0.5, 0.5, 0]], "relaxed_in": "r²SCAN", "starting_structure": "a calculated one from the Open Quantum Materials Database"}, "values": {"mean_charges_e": {"Cr": 1.11, "Mn": 0.97, "Ir": -0.92, "Ga": 0.8}, "charges_of_unlike_sites_e": {"Ga1": 0.77, "Ga2": 0.82}, "mean_basin_volumes_Å3": {"Cr": 8.9, "Mn": 9.2, "Ir": 18.1, "Ga": 10.0}}, "ground_state": {"method": "r²SCAN", "program": "our DFT code", "energy_above_hull_meV_per_atom": 0, "magnetic_order": "ferrimagnetic"}, "notes_on_the_results": {"notes": ["The remaining notes are on the crystal's structure and ground state.", "In its magnetic order, a distortion shifts atoms by up to 0.01 Å, which is averaged out in the structure that is given."]}, "run_times": {"this_property": ["Our DFT code, r²SCAN single point with Bader charges (32 atoms, 192 k-points, spin-polarised): 3.0 min on 16 vCPUs (AMD EPYC)."]}}